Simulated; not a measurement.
{"formula": "TlTcBr6", "space_group": "C2/m", "property": "magnetic ordering temperature, exchange couplings and magnons", "method": {"name": "r²SCAN+rVV10 fit to collinear orders' energies, with a classical Monte Carlo", "program": "The DFT code and UppASD 6.0.2", "known_error": "On insulators in our tests, it came within a quarter of the measured ordering temperature for 8 of 17, and was mostly too high."}, "notes": ["These values belong to the calculated collinear order, which may well not be the real one, and another order would have others.", "The couplings are from the energies of collinear orders, with the relaxed crystal held. 16 runs were made, in cells of up to 32 atoms. The k-meshes have 24 to 48 points.", "The Curie–Weiss temperature is much rougher than an ordering temperature, and can have the wrong sign where couplings compete.", "With the same couplings, quantum spins S would have mean-field and Curie–Weiss temperatures (S + 1)/S times as large as these classical ones.", "The values leave out spin–orbit coupling.", "The remaining notes are on the crystal's structure and ground state.", "Without a U, the gap in r²SCAN+rVV10 of a compound with moments on an open d shell can be several times too narrow.", "r²SCAN+rVV10 can choose the wrong magnetic order, or give one to a crystal that really has none."], "caution": "Some of these results are doubtful; see the notes after them.", "structure": {"cell": {"a": 6.849, "b": 11.042, "c": 6.743, "beta": 108.66}, "sites": [["Tl", "2a", 0, 0, 0], ["Tc", "2d", 0, 0.5, 0.5], ["Br", "4i", 0.2685, 0, 0.7209], ["Br", "8j", 0.2163, 0.3379, 0.728]], "relaxed_in": "r²SCAN+rVV10", "starting_structure": "a calculated one from the Alexandria database"}, "values": {"neel_temperature_K": null}, "ground_state": {"method": "r²SCAN+rVV10", "program": "dft", "energy_above_hull_meV_per_atom": 59, "magnetic_order": "antiferromagnetic"}, "notes_on_the_results": {"notes": ["The fit is too poor for any of the figures below to be given as a value. Such a misfit comes from couplings of more than two spins, from orbitals that are filled differently in different orders, or from longer couplings than could be fitted.", "They are fitted to E = −Σ J e·e over pairs of unit vectors, so a positive J favours parallel spins. There are 5 couplings, out to 8.5 Å, which take in those of longer bonds. Of the couplings, 2 are too small to tell from none, and taken as none. The fit misses the energies by 3.2 meV per spin, where those energies span 33 meV per spin. The spins are Tc 2.1 μB, by the orders' net moments.", "The chief couplings in meV, each with the first atom's number of such neighbours and how their spins lie: Tc–Tc −6.3 (2 at 6.74 Å, opposed), −3.7 (2 at 6.85 Å, parallel), −8.4 (2 at 7.93 Å, opposed).", "All of one atom's couplings add up to: Tc +22.0 meV. In such a sum each counts as positive where it favours this order. In the model, parallel spins lie 29 meV per spin above this order, with the structure held.", "This order isn't quite stable in the model, but cooling it in UppASD finds nothing that is lower by a thousandth of its energy.", "In a classical Monte Carlo (UppASD) it orders at 12 K, against 85 K in mean field. In two directions or three the order has next to no stiffness against a slow twist, since its couplings are weak there, or cancel. The Monte Carlo's figure then rests on what little holds the order together, and on the shape of the sample that was simulated, so it isn't given as a value. Whether and where the real crystal orders would also depend on quantum fluctuations and on the anisotropy, which is left out. The Curie–Weiss temperature is −143 K for these classical spins.", "Magnons, by UppASD's linear spin-wave theory without anisotropy: their band is 28 meV wide, and long waves travel at 28 km/s in the fastest direction. The long waves' speed in the slowest direction couldn't be settled."]}, "run_times": {"this_property": ["r²SCAN+rVV10 single point, 16 runs (spin-polarised): from 5 s (16 atoms, 48 k-points) to 37 s (32 atoms, 30 k-points) on 16 vCPUs, summing to 4.5 min.", "UppASD, classical Heisenberg Monte Carlo temperature scan with the model's ground state and spin waves (2 spins and 6 couplings per cell, supercells of some thousands of spins): 41 s on 16 vCPUs (AMD EPYC).", "Together these used 83 vCPU-minutes."]}}